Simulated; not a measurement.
{"formula": "BiZrO4", "space_group": "P-1", "property": "lattice thermal conductivity", "of": {"temperature_K": 600}, "method": {"name": "the phonons' Boltzmann equation with three-phonon, four-phonon and isotope scattering, and wave-like tunnelling between branches, on forces from r²SCAN", "program": "The DFT code, phono3py 4.13 and FourPhonon 1.3, with our own scripts for the force constants", "known_error": "In our test of r²SCAN near 300 K on 7 crystals with such strongly damped phonons, it was typically a factor of 1.4 from the measured value, and mostly too low."}, "notes": ["The crystal is taken as perfectly ordered, and any mixing of its elements on one kind of site, as in a solid solution, would usually lower the conductivity, and greatly if their masses differ widely.", "The conductivity is a mean over directions, for the perfect lattice as it is at 0 K, whether or not that survives to this temperature.", "The force constants were fitted to the forces in 142 randomly displaced supercells, with Born charges found by perturbation theory with r²SCAN.", "The strongest bonds set the cubic forces' share, which says little of a loosely held atom.", "The carriers' medians are weighted by the heat that each mode carries, and that of the free path needn't be the product of the other two. These medians follow whichever modes still carry the heat, so more scattering can raise them.", "Branches are counted from the lowest at each wavevector.", "The phonons' mesh has 225 wavevectors, and a listed mode's share of the heat is that of all its equivalent wavevectors together. The modes nearest Γ also stand for the longer waves that the mesh misses, so their shares, and those of the lowest frequencies, depend on the mesh.", "Tunnelling between branches is in the conductivity, and is left out of the shares of the heat and of the medians.", "An element's sites are numbered in the order in which the structure lists them.", "Wavevectors q are in the reciprocal axes of the conventional cell.", "The vibrations are calculated without spin–orbit coupling, which can shift them with such heavy atoms.", "The remaining notes are on the crystal's structure and ground state.", "The gap in r²SCAN is typically 20 to 30% too narrow, by our tests."], "caution": "Some of these results are doubtful; see the notes after them.", "values": {"conductivity_W_per_m_K": 1.6, "conductivity_by_axis_W_per_m_K": {"a": 1.7, "b": 1.6, "c": 1.5}, "principal_conductivities_W_per_m_K": [1.4, 1.6, 1.7], "isotopically_pure_conductivity_W_per_m_K": 1.6, "conductivity_in_100_nm_grains_W_per_m_K": 1.5, "conductivity_by_axis_within_one_100_nm_grain_W_per_m_K": {"a": 1.6, "b": 1.4, "c": 1.4}, "frequency_below_which_heat_is_carried_in_100_nm_grains_cm-1": {"50%": 52, "90%": 313}, "percent_of_heat_by_the_lowest_three_branches_in_100_nm_grains": 60, "lattice_thermal_diffusivity_mm2_per_s": 0.54, "isochoric_heat_capacity_MJ_per_m3_K": 2.93, "heat_carriers": {"median_free_path_nm": 8.7, "median_speed_km_per_s": 2.4, "median_lifetime_ps": 3.3, "percent_of_heat_capacity_that_carries_half_the_heat": 0.53}, "frequency_below_which_heat_is_carried_cm-1": {"50%": 47, "90%": 284}, "percent_of_heat_by_frequency_cm-1": {"0 to 50": 53, "50 to 100": 20, "100 to 150": 8, "150 to 200": 4, "200 to 250": 4, "250 to 300": 2, "300 to 350": 2, "350 to 400": 2, "400 to 450": 1, "over 450": 4}, "percent_of_heat_by_branch": {"1": 20, "2": 31, "3": 14, "4": 3, "5": 1, "6": 1, "7 to 72": 30}, "modes_that_carry_the_most_heat": [{"branch": 2, "at": "q = (0, 1/5, 0)", "equivalent_wavevectors": 2, "frequency_cm-1": 27, "speed_km_per_s": 3.2, "lifetime_ps": 18, "percent_of_heat": 5.2}, {"branch": 3, "at": "q = (0, 0, 1/5)", "equivalent_wavevectors": 2, "frequency_cm-1": 46, "speed_km_per_s": 4.4, "lifetime_ps": 6.6, "percent_of_heat": 3.6}, {"branch": 2, "at": "q = (1/9, 0, 0)", "equivalent_wavevectors": 2, "frequency_cm-1": 22, "speed_km_per_s": 3.1, "lifetime_ps": 16, "percent_of_heat": 3.1}, {"branch": 1, "at": "q = (1/9, 0, 1/5)", "equivalent_wavevectors": 2, "frequency_cm-1": 28, "speed_km_per_s": 2.7, "lifetime_ps": 16, "percent_of_heat": 2.5}, {"branch": 3, "at": "q = (0, 1/5, 0)", "equivalent_wavevectors": 2, "frequency_cm-1": 46, "speed_km_per_s": 4.7, "lifetime_ps": 3.9, "percent_of_heat": 2.4}, {"branch": 3, "at": "q = (1/9, 0, 0)", "equivalent_wavevectors": 2, "frequency_cm-1": 37, "speed_km_per_s": 4.8, "lifetime_ps": 4.6, "percent_of_heat": 2.1}, {"branch": 2, "at": "q = (0, 0, 1/5)", "equivalent_wavevectors": 2, "frequency_cm-1": 24, "speed_km_per_s": 2.8, "lifetime_ps": 9.3, "percent_of_heat": 2.0}, {"branch": 1, "at": "q = (1/9, −1/5, 0)", "equivalent_wavevectors": 2, "frequency_cm-1": 27, "speed_km_per_s": 2.4, "lifetime_ps": 14, "percent_of_heat": 2.0}], "heat_capacity_weighted_anharmonic_linewidth_percent_of_frequency": 7.0, "cubic_forces_at_classical_thermal_displacements_percent_of_harmonic": 20, "four_phonon_percent_of_heat_carrying_phonons_scattering": 13, "tunnelling_percent_of_conductivity": 48}, "structure": {"cell": {"a": 5.372, "b": 7.734, "c": 7.728, "alpha": 95.27, "beta": 88.66, "gamma": 94.99}, "sites": [["Bi", "2i", 0.2242, 0.3334, 0.1807], ["Bi", "2i", 0.2492, 0.8669, 0.1423], ["Zr", "2i", 0.2647, 0.3551, 0.6748], ["Zr", "2i", 0.3023, 0.8412, 0.6083], ["O", "2i", -0.0032, 0.0981, 0.2158], ["O", "2i", 0.0595, 0.7931, 0.4032], ["O", "2i", 0.1145, 0.3084, 0.9236], ["O", "2i", 0.1038, 0.5868, 0.6895], ["O", "2i", 0.4447, 0.1005, 0.6409], ["O", "2i", 0.4191, 0.3391, 0.426], ["O", "2i", 0.4048, 0.5802, 0.1799], ["O", "2i", 0.4972, 0.8377, 0.8648]], "relaxed_in": "r²SCAN", "starting_structure": "a calculated one from the Materials Project"}, "ground_state": {"method": "r²SCAN", "program": "dft", "energy_above_hull_meV_per_atom": 44, "magnetic_order": "none"}, "notes_on_the_results": {"notes": ["The direction of the lowest principal value lies 34° from c.", "The conductivity would be 8% higher without four-phonon scattering, and unchanged in the relaxation-time approximation.", "Our own correction for the longest sound waves, which phono3py's mesh samples poorly, gives 9% of the conductivity.", "The grains' walls are taken to scatter every phonon. The conductivity in grains includes 0.76 W/(m K) of tunnelling, which was calculated again with the walls' scattering added to the modes' widths. The values by axis within one grain include tunnelling.", "Tunnelling isn't calculated again for the mean values without four-phonon scattering and with one isotope of each element, but is held at 0.76 W/(m K).", "By the fitted force constants, the lowest optical mode at Γ is 55 cm⁻¹, with 65% of its kinetic energy on Bi (40% on Bi2 and 26% on Bi1), 23% on Zr (20% on Zr1) and 11% on O; and the lowest mode of the waves that double the cell, at q = (0, 1/2, 0), is 32 cm⁻¹, with 59% of its kinetic energy on Bi (34% on Bi2 and 25% on Bi1), 26% on Zr (17% on Zr1) and 15% on O. Under 40 cm⁻¹ the fit can be off by tens of cm⁻¹, and can hide a weak instability. A mode can be low because its atoms are heavy, so these shares needn't show which atom is held most loosely.", "At 600 K its phonons are strongly damped. Heat then also shifts their frequencies, which is left out, and can change the value by a third or more.", "A separate calculation of its harmonic spectrum, by frozen waves, found no imaginary mode at its own wavevectors.", "The remaining notes are on the crystal's structure and ground state.", "The crystal's relaxation moved far from the starting structure.", "Learned potentials relaxed some other structures of this formula and put them higher, and DFT didn't calculate them, so one may still be lower."]}, "run_times": {"this_property": ["Drawing of randomly displaced supercells: 7 s on 4 vCPUs (AMD EPYC).", "r²SCAN single point, 118 runs: from 19 s (72 atoms, 6 k-points) to 5.4 min (120 atoms, 6 k-points) on 4 vCPUs, summing to 2.7 h.", "r²SCAN single point, 21 runs: from 9 s (72 atoms, 2×2×2 k-mesh) to 46 s (120 atoms, 2×2×2 k-mesh) on 16 vCPUs, summing to 8.7 min.", "r²SCAN single point, 7 runs: from 3 s (96 atoms, 2×2×2 k-mesh) to 4 s (120 atoms, 6 k-points) on one H100 GPU, summing to 26 s.", "r²SCAN DFPT permittivity and Born charges with their ground state (24 atoms, 72 k-points, further k-points of its own for the field's response): 38 s on 16 vCPUs (AMD EPYC).", "phono3py and FourPhonon, phonon Boltzmann transport with three-phonon scattering and randomly sampled four-phonon processes, after a fit of force constants to given forces (24 atoms, 225 three-phonon q-points): 22 min on 16 vCPUs (AMD EPYC).", "Together these used 19 vCPU-hours and 26 s of an H100."]}}